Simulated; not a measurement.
{"formula": "C6H18CoHgN4S5Sb2", "space_group": "P-1", "property": "Mössbauer parameters", "of": {"nucleus": "121Sb"}, "method": {"name": "r²SCAN+rVV10", "program": "dft", "known_error": "In our tests its isomer shifts missed 16 measured ones by 0.5 mm/s on average, and its quadrupole couplings missed 83 measured ones of various elements, three of them Sb's, by 10% in the median."}, "notes": ["The parameters are for atoms at rest. Velocities are for the γ ray of 37.13 keV. The coupling is eQVzz, for the ground level's tabulated quadrupole moment Q of −543 mb (Stone, IAEA, INDC(NDS)-0833, 2021). A site's number counts its element's sites in the structure's order.", "The hyperfine field rests on the calculated magnetic order, leaves out its orbital and dipolar parts, and isn't given as a value. At Sb in Pd₂MnSb it was 15% too large (Phys. Rev. C 13, OSTI 7362589).", "The isomer shift is against InSb, from the density at the nucleus by a straight line that is fitted to the measured shifts of 16 sites. In our tests that line put InSb itself at +0.47 mm/s, and not at zero. How well it ranks similar crystals hasn't been tested.", "Spin–orbit coupling is left out, which can move the gradients at and beside Hg and Sb. In our tests it moved some heavy elements' by next to nothing, and Bi's in Bi₂Se₃ by over half.", "The gradients are those of the magnetic state, whose order, uneven filling of the orbitals or slight distortion can give a site a gradient or an asymmetry that the structure's symmetry forbids.", "The remaining notes are on the crystal's structure and ground state.", "Without a U, the gap in r²SCAN+rVV10 of a compound with moments on an open d shell can be several times too narrow.", "r²SCAN+rVV10 can choose the wrong magnetic order, or give one to a crystal that really has none."], "structure": {"cell": {"a": 7.325, "b": 10.376, "c": 12.273, "alpha": 69.37, "beta": 78.31, "gamma": 86.62}, "sites": [["N", "2i", 0.0089, 0.2653, 0.2831], ["N", "2i", 0.1492, 0.9547, 0.2576], ["N", "2i", 0.2171, 0.2146, 0.0853], ["N", "2i", 0.4833, 0.2208, 0.2146], ["H", "2i", -0.0064, 0.106, 0.0744], ["H", "2i", 0.0073, 0.9391, 0.282], ["H", "2i", 0.0396, 0.358, -0.0146], ["H", "2i", 0.054, 0.3534, 0.2899], ["H", "2i", 0.0923, 0.7768, 0.6436], ["H", "2i", 0.1605, 0.6102, 0.8356], ["H", "2i", 0.1485, 0.787, 0.8185], ["H", "2i", 0.151, 0.8822, 0.1145], ["H", "2i", 0.1698, 0.4223, 0.0627], ["H", "2i", 0.1916, 0.119, 0.9612], ["H", "2i", 0.2064, 0.8698, 0.3106], ["H", "2i", 0.3601, 0.9578, 0.115], ["H", "2i", 0.3494, 0.6608, 0.9527], ["H", "2i", 0.4151, 0.3259, 0.931], ["H", "2i", 0.4287, 0.8609, 0.7799], ["H", "2i", 0.4402, 0.4133, 0.0948], ["H", "2i", 0.4839, 0.1618, 0.0171], ["H", "2i", 0.4791, 0.7282, 0.7354], ["Hg", "2i", 0.1688, 0.3391, 0.7212], ["Co", "2i", 0.2226, 0.1284, 0.2863], ["Sb", "2i", 0.2934, 0.5747, 0.3722], ["Sb", "2i", 0.4323, 0.1759, 0.5286], ["C", "2i", 0.0674, 0.6983, 0.8259], ["C", "2i", 0.092, 0.3327, 0.0683], ["C", "2i", 0.146, 0.104, 0.0559], ["C", "2i", 0.2082, 0.9662, 0.1321], ["C", "2i", 0.4096, 0.2547, 0.0223], ["C", "2i", 0.4956, 0.6832, 0.9088], ["S", "2i", 0.1529, 0.603, 0.2001], ["S", "2i", 0.1462, 0.3487, 0.4963], ["S", "2i", 0.2591, 0.0142, 0.4811], ["S", "2i", 0.3222, 0.0993, 0.7433], ["S", "2i", 0.4132, 0.5141, 0.6997]], "relaxed_in": "r²SCAN+rVV10", "starting_structure": "a measured one from the Crystallography Open Database"}, "values": {"sites": {"Sb1": {"isomer_shift_mm_per_s": -3.0, "quadrupole_coupling_mm_per_s": 11.8, "Vzz_1e21_V_per_m2": -26.9, "asymmetry": 0.17, "Vzz_axis": "at 54° to its shortest bond (to S)", "contact_hyperfine_field_T": null}, "Sb2": {"isomer_shift_mm_per_s": -4.82, "quadrupole_coupling_mm_per_s": 10.72, "Vzz_1e21_V_per_m2": -24.4, "asymmetry": 0.78, "Vzz_axis": "at 51° to its shortest bond (to S)", "contact_hyperfine_field_T": null}}, "mean_isomer_shift_mm_per_s": -3.91}, "ground_state": {"method": "r²SCAN+rVV10", "program": "dft", "energy_above_hull_meV_per_atom": 88, "magnetic_order": "antiferromagnetic"}, "notes_on_the_results": {"notes": ["At Sb1 the calculation gives a contact hyperfine field of size 0.3 T.", "At Sb2 the calculation gives a contact hyperfine field of size 2.5 T.", "By Löwdin's projections, Sb1's valence shell holds 1.76 s and 2.55 p electrons, of which the p orbital along the axis of Vzz holds 1.05 electrons, and the two across it 0.75 each on average; Sb2's valence shell holds 1.83 s and 2.48 p electrons, of which the p orbital along the axis of Vzz holds 0.97 electrons, and the two across it 0.75 each on average. These counts move charge from anions to cations, so they compare only between sites with like neighbours, and to about 0.03 electron. In our tests such counts followed large changes of a gradient, but not always those of about 10%. In a few test crystals an s electron was worth about −19 mm/s of shift, and a p electron +1."]}, "run_times": {"this_property": ["r²SCAN+rVV10 single point with electric field gradients (74 atoms, 48 k-points, spin-polarised): 4.4 min on 16 vCPUs (AMD EPYC).", "r²SCAN+rVV10 single point (74 atoms, 48 k-points, spin-polarised): 5.1 min on 16 vCPUs (AMD EPYC).", "Together these used 2.5 vCPU-hours."]}}